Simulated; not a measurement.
{"formula": "Nb5Ge3", "space_group": "I4/mcm", "property": "an error bar on a formation energy", "method": {"name": "BEEF-vdW's ensemble, starting from the crystal as relaxed in r²SCAN", "program": "VASP 6.6.1", "settings": {"compare": "elements"}, "run_in": "BEEF-vdW", "as_run": ["Energies in BEEF-vdW, by VASP. Each spread is one standard deviation over its ensemble of functionals, with the structures and densities held.", "The crystal was relaxed again in BEEF-vdW, without spin, as its ground state had no moments, and its volume grew by 1.4%."], "by_quantity": ["formation energy: BEEF-vdW, with its ensemble's spread"], "in_general": "The crystal, its elements and competing phases are relaxed in BEEF-vdW, which has an ensemble of variants (Wellendorff et al., 2012). All variants are GGAs with the same dispersion, so their spread misses shared errors. Of our 124 nonmagnetic compounds, 65% had a measured enthalpy within one spread. BEEF-vdW's formation enthalpies averaged 0.18 eV per atom too shallow for insulators, 0.12 for carbides, nitrides and borides, and about right for intermetallics. VASP gives the energies, their parts, forces and stresses, and ASE makes the ensemble's members from the parts. Our own scripts step the structures to their minima, take differences between phases, and work out the members' spread and shares."}, "notes": ["Energies in BEEF-vdW, by VASP. Each spread is one standard deviation over its ensemble of functionals, with the structures and densities held.", "It wasn't set against any competing phase."], "values": {"formation_energy_in_BEEF-vdW_in_eV_per_atom": -0.462, "spread_of_the_formation_energy_over_BEEF-vdW's_ensemble_in_eV_per_atom": 0.134}, "structure": {"cell": {"a": 10.188, "c": 5.138}, "sites": [["Nb", "4b", 0, 0.5, 0.25], ["Nb", "16k", 0.0758, 0.2222, 0], ["Ge", "4a", 0, 0, 0.25], ["Ge", "8h", 0.1654, 0.6654, 0]], "relaxed_in": "r²SCAN", "starting_structure": "a calculated one from the Materials Project"}, "notes_on_the_results": {"notes": ["The crystal was relaxed again in BEEF-vdW, without spin, as its ground state had no moments, and its volume grew by 1.4%.", "Formation energy: −0.462 eV per atom, with a spread of 0.134, from bcc Nb (space group Im-3m) and Ge (space group Fd-3m)."], "on_the_method": {"uncertainty_of_the_calculation": {"formation energy": "0.13 eV per atom"}}}, "run_times": {"this_calculation": ["VASP, BEEF-vdW single point, 2 runs (16 atoms): 39 s (24 k-points, light settings) and 2.5 min (160 k-points) on 32 vCPUs.", "The learned potential PET-OMat, finite-difference Hessian to precondition DFT's relaxation, 2 runs (16 atoms): 10 to 11 s each on 4 vCPUs (AMD EPYC).", "VASP, BEEF-vdW relaxation, 2 runs (16 atoms, 3 steps): 7.8 min (81 k-points) and 8.2 min (160 k-points) on 32 vCPUs (AMD EPYC).", "VASP, BEEF-vdW single point with its error ensemble (16 atoms, 160 k-points): 2.4 min on 32 vCPUs (AMD EPYC).", "VASP, BEEF-vdW single point with its error ensemble, 2 runs: 20 s (2 atoms, 13×13×13 k-mesh) and 22 s (1 atom, 19×19×19 k-mesh) on 16 vCPUs (AMD EPYC).", "Together these used 12 vCPU-hours."]}}